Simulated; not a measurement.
{"formula": "CuMn2O6", "space_group": "P-31m", "property": "optical response and colour of a metal", "method": {"name": "r²SCAN+U+rVV10 (U = 3 eV on Cu and 1.7 eV on Mn)", "program": "dft", "known_error": "In our tests on 21 metals, its reflectance near 633 nm missed the measured one by 4 percentage points in the median, but by 19 to 28 in copper, TiN and AuAl₂, and in an earlier test by 38 in VN."}, "notes": ["The spectrum is that of independent particles, without local fields or spin–orbit coupling. The free electrons' damping isn't calculated, but taken as 0.1 eV. The transitions between bands are smeared by 0.1 eV, and their lifetimes, which would smooth peaks and dips, are left out.", "A reflectance is a flat surface's at normal incidence, and the colour is that of its mirror reflection in daylight. They and ε are means over polarisations. The film is free-standing and has that mean ε, and the sunlight is AM1.5G. The sphere is far smaller than the wavelength, and a value for a range is a mean over photon energy. The dip is the lowest clear local minimum from 390 to 750 nm, and its place is only rough.", "These are the figures of the magnetic order that is given, and can change much with that order. The plasma energy and colour can be far off if the moments are false. Local fields would change ε most for light polarised perpendicular to its layers.", "The lowest plasmon is taken as the first energy at which ε₁ rises through zero with an ε₂ under 2, or under 5 if that zero is sharp. The strongest peak of energy loss can lie far higher. Over 8 eV ε₁ often grazes zero, so the plasmon can be many eV wide, and another zero could have counted. Its energy hasn't been tested against measurement.", "The remaining notes are on the crystal's structure and ground state.", "r²SCAN+U+rVV10 can choose the wrong magnetic order, or give one to a crystal that really has none."], "caution": "The crystal's structure or ground state is in some doubt; see the notes after the results.", "structure": {"cell": {"a": 5.019, "c": 4.151}, "sites": [["Cu", "1a", 0, 0, 0], ["Mn", "2c", "1/3", "2/3", 0], ["O", "6k", 0.3453, 0, 0.2281]], "relaxed_in": "r²SCAN+U+rVV10 (U = 3 eV on Cu and 1.7 eV on Mn)", "starting_structure": "a calculated one from the Alexandria database"}, "values": {"unscreened_plasma_energy_of_free_electrons_eV": 2.32, "least_unscreened_plasma_energy_over_polarisations_eV": 1.79, "polarisation_of_plasmon_and_onset": "across c", "lowest_plasmon_eV": 9.22, "interband_onset_eV": null, "reflectance_percent": {"450 nm": 25, "550 nm": 27, "633 nm": 25, "650 nm": 25}, "permittivity_at_633_nm": {"ε1": 6.9, "ε2": 4.8}, "dip_in_reflectance": {"wavelength_nm": 740, "reflectance_percent": 22}, "interband_ε2": {"0.5 eV": 5.9, "0.75 eV": 12, "1 eV": 9.8, "1.25 eV": 8.4, "1.5 eV": 2.6, "2 eV": 5.0, "3 eV": 5.3, "5 eV": 4.3}, "colour_CIELAB": {"L*": 58, "a*": -2, "b*": 2, "C*": 3}, "sunlight_absorbed_by_an_opaque_piece_percent": 69, "daylight_through_a_10_nm_film_percent": 55, "width_of_hyperbolic_range_eV": 0.0, "absorption_of_a_small_sphere_in_water_um2_per_um3": {"400 to 700 nm": 12, "700 to 1350 nm": 11}, "mean_interband_ε2_from_800_to_2500_nm": 8.3}, "ground_state": {"method": "r²SCAN+U+rVV10", "program": "dft", "energy_above_hull_meV_per_atom": 223, "magnetic_order": "ferrimagnetic"}, "notes_on_the_results": {"notes": ["The free electrons' plasma energy is 2.32 eV (2.5 across c and 1.8 along c). The plasmon is given for light polarised across c, where the crystal conducts best. That polarisation's ε₁ first rises through zero at 0.59 eV, but with an ε₂ of 13 that is too damped to count as a plasmon. The lowest zero that is sharp, or has little loss, is the plasmon at 9.22 eV. By axis, the lowest plasmons are: none under 8 eV (a zero at 0.59 eV is too damped) across c and 1.62 eV (a zero at 0.46 eV is too damped) along c.", "Up to 8 eV, the mean ε₂ of the transitions between bands has local peaks of 11 at 0.8 eV, 10 at 3.9 eV and 6.6 at 5.6 eV. For light polarised across c, the ε₂ of the transitions between bands is already over 1 at 0.3 eV, the lowest energy that is looked at, so no onset is given. A clear window, in which it stays under 1 just above the plasmon, is looked for only where the plasmon lies under 5 eV.", "At 633 nm, by axis, ε is 8.9 + 5.6i across c and 2.8 + 3.2i along c. Depending on the polarisation, it reflects 30% across c and 17% along c, a contrast of 13 points.", "Between 0.5 and 5 eV, a small sphere of it in water absorbs with its most prominent peak at 4.84 eV, where its cross-section for each volume is 52 μm² per μm³ and ε is 1.0 + 5.5i for the polarisation that absorbs most. The sphere's plasmon needs ε₁ near −3.5 and a small ε₂.", "From 5.80 eV to 7.84 eV, ε₁ is negative for one polarisation and positive for another, and that is the widest of several such stretches. But to count as hyperbolic it has to be larger in size than ε₂ in both, and no such range is 0.05 eV wide. Within that stretch it comes nearest at 6.92 eV, where ε is −2.2 + 5.0i across c and 1.3 + 3.1i along c.", "The remaining notes are on the crystal's structure and ground state.", "The crystal comes out as a metal with its U, which suits insulators: a U favours moments, and an order of charges or orbitals that would open a gap can be missed."]}, "run_times": {"this_property": ["r²SCAN+U+rVV10 single point with independent-particle optics (9 atoms, 1,200 k-points, 87 bands, k·p interpolation between the k-points, spin-polarised): 45 s on 16 vCPUs (AMD EPYC)."]}}